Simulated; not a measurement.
{"material": "amorphous Si₆₅Al₂₁Y₁₄ oxynitride with 23% N", "family": "silicate glasses and oxynitrides", "design": {"base": "Si", "second": "Al", "second_percent": 21, "third": "Y", "third_percent": 14, "fourth": null, "fourth_percent": 0, "nitrogen": 23}, "nominal_atomic_percent": {"Al": 7.96, "N": 14.28, "O": 47.8, "Si": 24.65, "Y": 5.31}, "method": "The learned potential PET-MAD-S 1.6 cooled 6 melts of about 102 atoms (starting temperature 3600 to 4000 K) at 79 to 89 K/ps, with its pressure corrected to DFT's, to 45% of their starting temperature, and then to 300 K in a few ps. r²SCAN+rVV10 then relaxed each glass's atoms and volume at 0 K. Springs kept the hot anions from pairing. So fast a quench leaves more disorder than a real glass has, and the composition may really crystallise or unmix. VASP then calculated the cells in r²SCAN+rVV10 at one k-point, without spin. A cell counts as relaxed if no force is over 0.15 eV/Å. A learned potential proposes how the ions follow a strain or a field, and directions in which it slides are pinned. That can leave one cell's modulus a fifth too high. The moduli are Voigt's averages, an upper bound. Neighbours are counted within 1.32 times the cation's usual distance to its three nearest anions, and their means are over the cations. The mean bond length averages each kind of bond's median. The formation energy is from the elements' crystals and molecules, whose runs had their own cutoff and k-meshes, with no correction. The electrons' responses are plain r²SCAN's. The spectrum is of independent electrons on a finer mesh, with the empty bands raised by HSE06's shift. Tauc's line is fitted where α is 30,000 to 200,000 per cm, and no gap is given where it ends well below the cells' lowest transitions. The index is at 633 nm, from ε∞ in a finite field, with that spectrum's dispersion.", "check_against_measurements": {"summary": "Against measurements on dense films and bulk glasses of oxides and oxynitrides, this method's mean error, and its root-mean-square error in a change, were: density 1% low and 5% (45 cases); Young's modulus 18% low and 21% (29 cases); index 1% high and 3% (34 cases); dielectric constant κ 3% low and 37% (76 cases); Tauc gap 13% low and 23% (31 cases, and 1 with no value). Over amorphous materials of all sorts, they were 1% high and 2% for 50 bond lengths, and 1% high and 13% for 53 coordination numbers. No formation energy or thermal conductivity was compared.", "properties": {"density": {"bar": "met", "least_change_taken_as_resolved": "12%"}, "Young's modulus": {"bar": "missed, with an error in a change of 21% (23% among films), against a bar of 11% and 64% for predicting no change", "least_change_taken_as_resolved": "26%"}, "refractive index": {"bar": "missed, with an error in a change of 4.1% among films, against a bar of 3.5% and 19% for predicting no change", "least_change_taken_as_resolved": "7%"}, "dielectric constant κ": {"bar": "missed, with an error in a change of 37% (45% among films), against a bar of 15% and 90% for predicting no change", "least_change_taken_as_resolved": "45%"}, "Tauc gap": {"bar": "missed, with an error in a change of 23%, against a bar of 9% and 39% for predicting no change", "least_change_taken_as_resolved": "26%"}, "mean bond length": {"bar": "missed, with an error in a change of 2.7% among films, against a bar of 2% and 22% for predicting no change", "least_change_taken_as_resolved": "4%"}, "mean coordination number": {"bar": "missed, with an error in a change of 13% (15% among films), against a bar of 10% and 69% for predicting no change", "least_change_taken_as_resolved": "17%"}}}, "density_g_per_cm3": {"mean": 3.158, "standard_error": 0.044, "cells": 6}, "youngs_modulus_gpa": {"mean": 118.557, "standard_error": 4.175, "cells": 6}, "refractive_index": {"mean": 1.739, "standard_error": 0.008, "cells": 4}, "static_dielectric_constant": {"mean": 8.203, "standard_error": 0.249, "cells": 4}, "tauc_gap_ev": {"mean": 5.345, "standard_error": 0.152, "cells": 4}, "mean_coordination": {"mean": 4.403, "standard_error": 0.042, "cells": 6}, "mean_bond_length_angstrom": {"mean": 1.839, "standard_error": 0.01, "cells": 6}, "formation_energy_ev_per_atom": {"mean": -2.654, "standard_error": 0.013, "cells": 6}, "reuss_lower_bound_on_youngs_modulus_gpa": 105.406, "neighbours": {"Al": {"N": {"number": 1.102, "median_distance_angstrom": 1.87}, "O": {"number": 3.122, "median_distance_angstrom": 1.799}}, "N": {"Al": {"number": 0.621, "median_distance_angstrom": 1.87}, "Si": {"number": 2.172, "median_distance_angstrom": 1.709}, "Y": {"number": 0.356, "median_distance_angstrom": 2.408}}, "O": {"Al": {"number": 0.526, "median_distance_angstrom": 1.799}, "Si": {"number": 1.416, "median_distance_angstrom": 1.637}, "Y": {"number": 0.612, "median_distance_angstrom": 2.367}}, "Si": {"N": {"number": 1.26, "median_distance_angstrom": 1.709}, "O": {"number": 2.747, "median_distance_angstrom": 1.637}}, "Y": {"N": {"number": 0.969, "median_distance_angstrom": 2.408}, "O": {"number": 5.562, "median_distance_angstrom": 2.367}}}, "spectrum": {"note": "Near and below the gap it includes the defect states that so fast a quench leaves.", "photon_energy_ev": [4.3, 4.8, 5.3, 5.8, 6.3, 6.8, 7.3, 7.8, 8.3], "epsilon_2": [0.0, 0.001, 0.014, 0.068, 0.286, 0.436, 0.783, 1.216, 1.651]}, "notes_on_the_results": {"remarks": ["HSE06's highest filled and lowest empty levels at Γ, which may be a defect's, lie 4.44, 5.13, 4.87, 5.08 eV apart in the cells. It puts the six levels on each side of the gap 1.05 eV further apart, on average, than r²SCAN does.", "Tauc's line is fitted to the cells' mean r²SCAN spectrum of independent electrons, raised by that much, where α is 30,000 to 200,000 cm⁻¹. α first reaches 10,000 cm⁻¹ at 5.80 eV and 100,000 cm⁻¹ at 7.05 eV.", "The cells' own indices are 1.738, 1.746, 1.717, 1.754, and those cells' mean density is 3.187 g/cm³."]}, "run_times": ["melt and quench on the learned potential PET-MAD-S 1.6 (with VASP's single points, to correct its pressure), 6 runs (100 to 103 atoms): 5,510 to 7,146 s each on 4 vCPUs (AMD EPYC).", "r²SCAN+rVV10 relaxation in VASP, 6 runs (100 to 103 atoms): 310 to 717 s each on 16 vCPUs (AMD EPYC, Intel Xeon).", "r²SCAN response to a field in VASP, 4 runs (100 to 103 atoms): 975 to 1,719 s each on 16 vCPUs (AMD EPYC, Intel Xeon).", "r²SCAN+rVV10 force constants in VASP, 4 runs (100 to 103 atoms): 503 to 834 s each on 16 vCPUs (AMD EPYC, Intel Xeon).", "r²SCAN+rVV10 elastic constants in VASP, 6 runs (100 to 103 atoms): 773 to 2,689 s each on 16 vCPUs (AMD EPYC).", "HSE06 levels in VASP, 4 runs (100 to 103 atoms): 118 to 214 s each on 16 vCPUs (AMD EPYC, Intel Xeon).", "r²SCAN optical spectrum in VASP, 4 runs (100 to 103 atoms): 521 to 819 s each on 16 vCPUs (AMD EPYC)."]}